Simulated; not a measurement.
{"material": "NiSb on ZnO(0001)", "family": "contacts to zinc oxide and gallium oxide", "design": {"semiconductor": "ZnO", "face": "(0001)", "contact": "NiSb"}, "name": "NiSb on ZnO(0001)", "semiconductor": "ZnO", "semiconductor_face": "(0001)", "contact": "NiSb", "contact_structure": "NiAs type", "contact_space_group": "P6_3/mmc", "spin": "none, so any magnetic order is left out", "terminating_element": null, "segregated_element": null, "method": "Periodic cells of alternating semiconductor and contact, each with two interfaces and its own orientation of the contact, which takes the strain. The learned potential PET-MAD chose each cell's endings and arrangement. Our DFT code then relaxed all but the semiconductor's middle in r²SCAN (PAW, 480 eV). A barrier joins r²SCAN's Fermi level to the bulk's HSE06 band edges through the electrostatic potential in that middle, with spin–orbit coupling in the valence edge. It is the named face's, and the interface energy is the mean of that face's and the opposite one's. The interface energy is against the bulk semiconductor and the strained contact, whose strain energy is the learned potential's, at the chemical potentials given, which are in the middle of any range that is left free, and against the pure element for any added atoms. That with no reservoir has each cell at the potentials that favour it least, of those that the two crystals allow. A relaxation has settled once its forces are under 0.12 eV/Å and the next step promises under 0.03 eV, or once they are under 0.35 eV/Å and two steps have gained under 0.03 eV.", "check_against_measurements": {"summary": "This method failed its comparison with measurements on such contacts. Against published electron barriers of 28 contacts on ZnO and β-Ga₂O₃, it was 0.57 eV off (root mean square), and 0.28 eV too low on average. The difference between two contacts was 0.75 eV off, which is worse than the 0.25 eV of predicting none, as it makes barriers vary with the metal far more than measured ones do. Compounds and interface energies are unchecked. That comparison came before the search was made to favour stoichiometric faces, and a rerun of most of its cases was still worse than predicting none. The calculated gaps of ZnO and β-Ga₂O₃ are only 2.50 and 4.19 eV, against a measured 3.35 (as quoted in Allen's thesis, University of Canterbury, 2008) and 4.88 (as quoted by Mock et al., Physical Review B 96, 245205, 2017), so hole barriers are probably too low. So these values are this method's, and aren't known to be a real contact's.", "properties": {}}, "notes": ["on this polar face the barrier is rough, as the potential's slope in the semiconductor's middle is followed in a straight line to the face", "every interface is clean and at 0 K; the search lets the outer 3 to 4 Å of each crystal mix, which for a reactive metal can take up most or all of the contact, as that may be only 11 Å thick", "the search is short and can miss the lowest arrangement, and the barriers have no image lowering or band bending", "the k-mesh is shifted to leave out the zone's centre, so states at a band's very edge aren't sampled; a negative barrier means that the Fermi level lies in the band, and its size is rough", "VASP supplied the band edges' small steps from the k-mesh to the true extrema, and the spin–orbit shift", "in choosing the cells, any more or less O than a stoichiometric face has was priced at whichever end of the semiconductor's range of chemical potentials favours it least", "the search could add or remove outer atoms, so the element that meets the contact needn't be the one that usually ends this face"], "caution": "Some of these results are doubtful; see the notes after them.", "electron_barrier_eV": -0.34, "hole_barrier_eV": 2.84, "hse06_band_gap_eV": 2.5, "interface_energy_J_per_m2": 1.15, "interface_energy_with_no_reservoir_J_per_m2": 1.25, "values_are": "means over the cells", "cells_without_a_result": 0, "barrier_standard_error_eV": 0.2, "barrier_standard_error_is": "from these cells' scatter", "chemical_potentials_against_the_elements_eV": {"Zn": -1.64, "O": -1.64, "Ni": -0.25, "Sb": -0.25}, "cells": [{"contact_face": "(10-11)", "contact_strains_percent": [1.8, -1.5], "area_angstrom2": 72.7, "formula": "Ni27O72Sb30Zn72", "electron_barrier_eV": -0.14, "hole_barrier_eV": 2.64, "interface_energy_J_per_m2": 1.15, "rough_electron_barrier_at_the_opposite_face_eV": 0.08, "k_mesh": [4, 2, 1], "largest_force_eV_per_angstrom": 0.082, "relaxation_settled": true, "thickest_mixed_layer_angstrom": 0.0, "contact_atoms": 57, "contact_atoms_over_3.6_angstrom_from_the_semiconductors": 39, "structure_from_the_learned_potential": {"lattice_angstrom": [[-6.478, 0.0, 0.0], [3.239, -11.219, 0.0], [1.042, -0.344, 37.649]], "species": ["Ni", "Ni", "Ni", "Sb", "Sb", "Sb", "Ni", "Ni", "Ni", "Ni", "Sb", "Sb", "Sb", "Ni", "Sb", "Sb", "Ni", "Sb", "O", "O", "O", "O", "O", "O", "O", "O", "Zn", "Zn", "Zn", "Zn", "Zn", "Zn", "Zn", "Zn", "O", "O", "O", "O", "O", "O", "O", "O", "Zn", "Zn", "Zn", "Zn", "Zn", "Zn", "Zn", "Zn", "O", "O", "O", "O", "O", "O", "O", "O", "Zn", "Zn", "Zn", "Zn", "Zn", "Zn", "Zn", "Zn", "O", "O", "O", "O", "O", "O", "O", "O", "Zn", "Zn", "Zn", "Zn", "Zn", "Zn", "Zn", "Zn", "O", "O", "O", "O", "O", "O", "O", "O", "Zn", "Zn", "Zn", "Zn", "Zn", "Zn", "Zn", "Zn", "O", "O", "O", "O", "O", "O", "O", "O", "Zn", "Zn", "Zn", "Zn", "Zn", "Zn", "Zn", "Zn", "O", "O", "O", "O", "O", "O", "O", "O", "Zn", "Zn", "Zn", "Zn", "Zn", "Zn", "Zn", "Zn", "O", "O", "O", "O", "O", "O", "O", "O", "Zn", "Zn", "Zn", "Zn", "Zn", "Zn", "Zn", "Zn", "O", "O", "O", "O", "O", "O", "O", "O", "Zn", "Zn", "Zn", "Zn", "Zn", "Zn", "Zn", "Zn", "Sb", "Sb", "Sb", "Sb", "Sb", "Sb", "Ni", "Ni", "Ni", "Ni", "Ni", "Ni", "Sb", "Sb", "Ni", "Ni", "Ni", "Sb", "Sb", "Sb", "Sb", "Ni", "Ni", "Ni", "Sb", "Sb", "Sb", "Ni", "Ni", "Ni", "Sb", "Sb", "Sb", "Ni", "Ni", "Ni", "Sb", "Sb", "Sb"], "cartesian_positions_angstrom": [[-5.215, -3.877, -15.877], [-4.163, -7.612, -15.826], [-6.311, -0.104, -15.843], [-4.135, -1.479, -15.715], [-3.102, -5.254, -15.451], [-1.982, -8.961, -15.441], [-0.799, -4.45, -14.37], [0.314, -8.264, -14.304], [-1.717, -0.722, -14.195], [-4.073, -1.448, -13.285], [-3.974, -7.599, -13.26], [-5.051, -3.753, -13.304], [-2.856, -11.207, -13.013], [-3.004, -5.29, -12.846], [-2.014, -2.852, -12.866], [-0.644, -6.39, -12.835], [-1.795, -8.817, -12.82], [0.176, -10.435, -12.761], [-0.086, -5.736, -10.846], [-3.209, -5.551, -10.82], [-6.43, -0.023, -10.831], [-1.609, -2.784, -10.802], [-1.666, -8.466, -10.781], [0.083, -11.101, -10.708], [1.615, -8.392, -10.686], [-4.855, -2.819, -10.61], [1.658, -6.528, -10.191], [0.028, -3.809, -10.197], [-4.792, -0.956, -10.15], [-3.292, -9.356, -10.134], [-1.558, -0.905, -10.11], [-1.752, -6.624, -10.057], [-3.273, -3.754, -10.064], [-0.008, -9.184, -10.013], [-0.019, -3.768, -8.212], [1.619, -6.515, -8.196], [-1.598, -0.94, -8.168], [-4.839, -0.916, -8.171], [-3.244, -9.36, -8.151], [-1.641, -6.562, -8.125], [-3.22, -3.739, -8.113], [-0.007, -9.334, -8.075], [-4.88, -2.804, -7.558], [1.634, -8.382, -7.518], [-0.005, -5.618, -7.52], [-3.222, -0.004, -7.504], [-6.455, -0.0, -7.502], [-1.597, -2.813, -7.504], [-3.258, -5.605, -7.481], [-1.648, -8.432, -7.464], [-1.624, -8.413, -5.51], [-3.244, -5.606, -5.524], [-4.866, -2.803, -5.574], [1.622, -8.406, -5.546], [-0.002, -5.608, -5.553], [-1.614, -2.803, -5.541], [0.006, -11.224, -5.538], [0.004, -0.002, -5.541], [-3.249, -9.353, -4.895], [1.612, -6.544, -4.896], [0.006, -3.74, -4.902], [0.006, -9.351, -4.903], [-1.62, -6.538, -4.896], [-3.247, -3.727, -4.907], [-4.854, -0.943, -4.904], [-1.614, -0.937, -4.898], [-3.239, -9.35, -2.929], [1.619, -6.545, -2.929], [0.0, -3.74, -2.929], [0.0, -9.35, -2.929], [-1.619, -6.545, -2.929], [-3.239, -3.74, -2.929], [-4.858, -0.935, -2.929], [-1.619, -0.935, -2.929], [-1.619, -8.415, -2.296], [-3.239, -5.61, -2.296], [-4.858, -2.805, -2.296], [1.619, -8.415, -2.296], [0.0, -5.61, -2.296], [-1.619, -2.805, -2.296], [0.0, -11.219, -2.296], [0.0, 0.0, -2.296], [-1.619, -8.415, -0.316], [-3.239, -5.61, -0.316], [-4.858, -2.805, -0.316], [1.619, -8.415, -0.316], [0.0, -5.61, -0.316], [-1.619, -2.805, -0.316], [0.0, -11.219, -0.316], [0.0, 0.0, -0.316], [-3.239, -9.35, 0.316], [1.619, -6.545, 0.316], [0.0, -3.74, 0.316], [0.0, -9.35, 0.316], [-1.619, -6.545, 0.316], [-3.239, -3.74, 0.316], [-4.858, -0.935, 0.316], [-1.619, -0.935, 0.316], [-3.239, -9.35, 2.296], [1.619, -6.545, 2.296], [0.0, -3.74, 2.296], [0.0, -9.35, 2.296], [-1.619, -6.545, 2.296], [-3.239, -3.74, 2.296], [-4.858, -0.935, 2.296], [-1.619, -0.935, 2.296], [-1.619, -8.415, 2.929], [-3.239, -5.61, 2.929], [-4.858, -2.805, 2.929], [1.619, -8.415, 2.929], [0.0, -5.61, 2.929], [-1.619, -2.805, 2.929], [0.0, -11.219, 2.929], [0.0, 0.0, 2.929], [-1.623, -8.42, 4.916], [-3.241, -5.619, 4.911], [-4.858, -2.812, 4.912], [1.619, -8.415, 4.924], [0.001, -5.61, 4.92], [-1.614, -2.81, 4.914], [0.002, -11.224, 4.912], [-0.003, -0.005, 4.917], [-3.24, -9.358, 5.526], [1.619, -6.543, 5.534], [0.003, -3.742, 5.535], [-0.005, -9.358, 5.518], [-1.621, -6.549, 5.519], [-3.236, -3.748, 5.51], [-4.856, -0.942, 5.513], [-1.623, -0.944, 5.527], [-3.228, -3.757, 7.492], [-4.848, -0.946, 7.499], [-0.014, -9.364, 7.513], [-1.621, -6.553, 7.51], [0.011, -3.735, 7.53], [-3.238, -9.371, 7.529], [1.619, -6.538, 7.535], [-1.633, -0.951, 7.522], [-6.474, -0.041, 8.098], [1.608, -8.426, 8.07], [-0.018, -5.608, 8.115], [-1.632, -2.824, 8.124], [-0.01, -11.23, 8.129], [-1.622, -8.414, 8.113], [-3.224, -5.604, 8.136], [-4.825, -2.81, 8.119], [-6.48, -0.075, 10.092], [1.591, -8.425, 10.075], [-0.043, -5.599, 10.125], [-4.778, -2.803, 10.096], [-1.637, -2.842, 10.12], [-3.215, -5.612, 10.126], [-0.008, -11.21, 10.132], [-1.636, -8.414, 10.124], [-1.642, -0.972, 10.718], [-3.27, -9.382, 10.632], [1.597, -6.546, 10.635], [0.027, -3.71, 10.668], [-1.64, -6.573, 10.846], [-0.005, -9.349, 10.752], [-4.843, -0.936, 10.846], [-3.22, -3.772, 10.926], [0.75, -2.663, 13.102], [2.978, -10.067, 13.177], [1.905, -6.354, 13.206], [-2.554, -1.653, 13.346], [-0.402, -9.229, 13.456], [-1.488, -5.395, 13.472], [-4.711, -0.359, 13.465], [-3.569, -3.974, 13.469], [-2.455, -7.724, 13.488], [-0.359, -0.961, 14.732], [0.743, -4.703, 14.759], [1.825, -8.434, 14.763], [-4.602, -0.249, 15.968], [-3.513, -3.988, 15.981], [-2.436, -1.614, 16.031], [-0.258, -9.092, 16.119], [-1.339, -5.359, 16.137], [-2.425, -7.719, 15.979], [0.851, -6.71, 16.39], [1.924, -10.454, 16.381], [-0.228, -2.962, 16.361], [-2.317, -9.729, 17.59], [-4.458, -2.247, 17.599], [-3.401, -5.998, 17.601], [-0.085, -9.012, 18.743], [-2.229, -1.533, 18.693], [-1.165, -5.293, 18.755], [2.089, -10.399, 18.986], [-0.072, -2.897, 18.968], [0.996, -6.657, 18.991], [-3.275, -8.009, 19.253], [-5.425, -0.513, 19.231], [-4.363, -4.269, 19.232], [0.041, -10.999, 20.404], [-2.094, -3.55, 20.392], [-1.038, -7.305, 20.459], [2.269, -10.336, 21.619], [0.136, -2.806, 21.586], [1.18, -6.586, 21.593]]}, "structure_relaxed_in_r2scan": {"lattice_angstrom": [[-6.478, 0.0, 0.0], [3.239, -11.219, 0.0], [0.996, -0.392, 37.735]], "species": ["Ni", "Ni", "Ni", "Sb", "Sb", "Sb", "Ni", "Ni", "Ni", "Ni", "Sb", "Sb", "Sb", "Ni", "Sb", "Sb", "Ni", "Sb", "O", "O", "O", "O", "O", "O", "O", "O", "Zn", "Zn", "Zn", "Zn", "Zn", "Zn", "Zn", "Zn", "O", "O", "O", "O", "O", "O", "O", "O", "Zn", "Zn", "Zn", "Zn", "Zn", "Zn", "Zn", "Zn", "O", "O", "O", "O", "O", "O", "O", "O", "Zn", "Zn", "Zn", "Zn", "Zn", "Zn", "Zn", "Zn", "O", "O", "O", "O", "O", "O", "O", "O", "Zn", "Zn", "Zn", "Zn", "Zn", "Zn", "Zn", "Zn", "O", "O", "O", "O", "O", "O", "O", "O", "Zn", "Zn", "Zn", "Zn", "Zn", "Zn", "Zn", "Zn", "O", "O", "O", "O", "O", "O", "O", "O", "Zn", "Zn", "Zn", "Zn", "Zn", "Zn", "Zn", "Zn", "O", "O", "O", "O", "O", "O", "O", "O", "Zn", "Zn", "Zn", "Zn", "Zn", "Zn", "Zn", "Zn", "O", "O", "O", "O", "O", "O", "O", "O", "Zn", "Zn", "Zn", "Zn", "Zn", "Zn", "Zn", "Zn", "O", "O", "O", "O", "O", "O", "O", "O", "Zn", "Zn", "Zn", "Zn", "Zn", "Zn", "Zn", "Zn", "Sb", "Sb", "Sb", "Sb", "Sb", "Sb", "Ni", "Ni", "Ni", "Ni", "Ni", "Ni", "Sb", "Sb", "Ni", "Ni", "Ni", "Sb", "Sb", "Sb", "Sb", "Ni", "Ni", "Ni", "Sb", "Sb", "Sb", "Ni", "Ni", "Ni", "Sb", "Sb", "Sb", "Ni", "Ni", "Ni", "Sb", "Sb", "Sb"], "cartesian_positions_angstrom": [[-5.182, -3.808, -15.871], [-4.132, -7.587, -15.846], [-6.275, -0.073, -15.867], [-4.099, -1.432, -15.749], [-3.08, -5.225, -15.49], [-1.957, -8.94, -15.468], [-0.788, -4.44, -14.384], [0.304, -8.238, -14.362], [-1.731, -0.73, -14.256], [-4.072, -1.431, -13.321], [-3.97, -7.58, -13.262], [-5.039, -3.728, -13.254], [-2.861, -11.181, -13.026], [-2.964, -5.263, -12.889], [-1.987, -2.834, -12.873], [-0.63, -6.402, -12.841], [-1.767, -8.798, -12.83], [0.21, -10.429, -12.773], [-0.095, -5.738, -10.826], [-3.212, -5.558, -10.819], [-6.427, -0.028, -10.8], [-1.632, -2.793, -10.807], [-1.658, -8.463, -10.767], [0.08, -11.114, -10.723], [1.61, -8.4, -10.627], [-4.877, -2.844, -10.575], [1.654, -6.527, -10.186], [0.002, -3.82, -10.17], [-4.794, -0.97, -10.164], [-3.282, -9.362, -10.131], [-1.561, -0.904, -10.11], [-1.755, -6.62, -10.051], [-3.282, -3.768, -10.058], [-0.016, -9.207, -9.997], [-0.034, -3.773, -8.187], [1.616, -6.512, -8.18], [-1.602, -0.945, -8.161], [-4.836, -0.922, -8.171], [-3.242, -9.366, -8.136], [-1.646, -6.566, -8.111], [-3.222, -3.743, -8.101], [-0.011, -9.342, -8.055], [-4.886, -2.808, -7.569], [1.635, -8.385, -7.529], [-0.011, -5.626, -7.513], [-3.225, -0.012, -7.5], [-6.452, -0.008, -7.51], [-1.607, -2.81, -7.494], [-3.259, -5.608, -7.477], [-1.65, -8.435, -7.459], [-1.625, -8.415, -5.498], [-3.246, -5.606, -5.514], [-4.868, -2.805, -5.574], [1.622, -8.408, -5.544], [-0.004, -5.611, -5.541], [-1.616, -2.804, -5.527], [0.006, -11.227, -5.528], [0.005, -0.005, -5.538], [-3.25, -9.355, -4.9], [1.612, -6.547, -4.899], [0.006, -3.741, -4.905], [0.008, -9.351, -4.909], [-1.622, -6.539, -4.898], [-3.251, -3.727, -4.91], [-4.855, -0.945, -4.908], [-1.612, -0.935, -4.899], [-3.239, -9.35, -2.929], [1.619, -6.545, -2.929], [0.0, -3.74, -2.929], [0.0, -9.35, -2.929], [-1.619, -6.545, -2.929], [-3.239, -3.74, -2.929], [-4.858, -0.935, -2.929], [-1.619, -0.935, -2.929], [-1.619, -8.415, -2.296], [-3.239, -5.61, -2.296], [-4.858, -2.805, -2.296], [1.619, -8.415, -2.296], [0.0, -5.61, -2.296], [-1.619, -2.805, -2.296], [0.0, -11.219, -2.296], [0.0, 0.0, -2.296], [-1.619, -8.415, -0.316], [-3.239, -5.61, -0.316], [-4.858, -2.805, -0.316], [1.619, -8.415, -0.316], [0.0, -5.61, -0.316], [-1.619, -2.805, -0.316], [0.0, -11.219, -0.316], [0.0, 0.0, -0.316], [-3.239, -9.35, 0.316], [1.619, -6.545, 0.316], [0.0, -3.74, 0.316], [0.0, -9.35, 0.316], [-1.619, -6.545, 0.316], [-3.239, -3.74, 0.316], [-4.858, -0.935, 0.316], [-1.619, -0.935, 0.316], [-3.239, -9.35, 2.296], [1.619, -6.545, 2.296], [0.0, -3.74, 2.296], [0.0, -9.35, 2.296], [-1.619, -6.545, 2.296], [-3.239, -3.74, 2.296], [-4.858, -0.935, 2.296], [-1.619, -0.935, 2.296], [-1.619, -8.415, 2.929], [-3.239, -5.61, 2.929], [-4.858, -2.805, 2.929], [1.619, -8.415, 2.929], [0.0, -5.61, 2.929], [-1.619, -2.805, 2.929], [0.0, -11.219, 2.929], [0.0, 0.0, 2.929], [-1.623, -8.419, 4.909], [-3.238, -5.618, 4.904], [-4.857, -2.809, 4.904], [1.62, -8.416, 4.917], [0.002, -5.608, 4.912], [-1.612, -2.807, 4.906], [0.003, -11.223, 4.904], [-0.004, -0.004, 4.91], [-3.238, -9.357, 5.532], [1.621, -6.541, 5.532], [0.004, -3.737, 5.538], [-0.005, -9.356, 5.52], [-1.618, -6.547, 5.521], [-3.234, -3.744, 5.509], [-4.856, -0.939, 5.515], [-1.623, -0.941, 5.533], [-3.227, -3.755, 7.478], [-4.85, -0.942, 7.489], [-0.016, -9.362, 7.503], [-1.615, -6.553, 7.502], [0.014, -3.73, 7.522], [-3.236, -9.372, 7.523], [1.625, -6.539, 7.52], [-1.636, -0.95, 7.516], [-6.474, -0.044, 8.115], [1.608, -8.425, 8.074], [-0.008, -5.604, 8.117], [-1.632, -2.825, 8.135], [-0.012, -11.228, 8.141], [-1.621, -8.412, 8.127], [-3.22, -5.601, 8.138], [-4.819, -2.805, 8.129], [-6.491, -0.076, 10.096], [1.591, -8.422, 10.061], [-0.022, -5.589, 10.11], [-4.771, -2.787, 10.089], [-1.641, -2.852, 10.115], [-3.209, -5.608, 10.111], [-0.015, -11.206, 10.129], [-1.638, -8.406, 10.124], [-1.652, -0.978, 10.732], [-3.272, -9.378, 10.641], [1.612, -6.543, 10.648], [0.037, -3.695, 10.676], [-1.622, -6.552, 10.831], [-0.003, -9.343, 10.763], [-4.85, -0.923, 10.879], [-3.234, -3.773, 10.931], [0.769, -2.629, 13.119], [2.983, -10.045, 13.21], [1.908, -6.334, 13.235], [-2.511, -1.648, 13.347], [-0.364, -9.208, 13.462], [-1.455, -5.398, 13.433], [-4.676, -0.334, 13.489], [-3.554, -3.964, 13.499], [-2.445, -7.723, 13.542], [-0.359, -0.949, 14.783], [0.747, -4.692, 14.801], [1.818, -8.424, 14.814], [-4.596, -0.246, 15.979], [-3.506, -3.99, 16.001], [-2.442, -1.611, 16.074], [-0.254, -9.095, 16.183], [-1.345, -5.36, 16.161], [-2.415, -7.716, 16.001], [0.852, -6.703, 16.432], [1.925, -10.456, 16.425], [-0.234, -2.969, 16.399], [-2.311, -9.74, 17.637], [-4.462, -2.264, 17.636], [-3.396, -6.007, 17.649], [-0.084, -9.004, 18.804], [-2.24, -1.542, 18.724], [-1.168, -5.298, 18.797], [2.099, -10.41, 19.044], [-0.072, -2.905, 19.012], [1.008, -6.646, 19.067], [-3.276, -8.028, 19.323], [-5.429, -0.537, 19.292], [-4.358, -4.274, 19.294], [0.03, -11.008, 20.426], [-2.107, -3.562, 20.436], [-1.044, -7.313, 20.515], [2.236, -10.352, 21.675], [0.114, -2.826, 21.644], [1.157, -6.599, 21.676]]}}, {"contact_face": "(0001)", "contact_strains_percent": [-4.9, -4.9], "area_angstrom2": 36.3, "formula": "Ni16O36Sb18Zn36", "electron_barrier_eV": -0.54, "hole_barrier_eV": 3.04, "interface_energy_J_per_m2": 1.16, "rough_electron_barrier_at_the_opposite_face_eV": 0.55, "k_mesh": [6, 6, 1], "largest_force_eV_per_angstrom": 0.116, "relaxation_settled": true, "thickest_mixed_layer_angstrom": 0.0, "contact_atoms": 34, "contact_atoms_over_3.6_angstrom_from_the_semiconductors": 27, "structure_from_the_learned_potential": {"lattice_angstrom": [[6.478, 0.0, 0.0], [-3.239, 5.61, 0.0], [-0.014, 1.874, 39.924]], "species": ["Ni", "Ni", "Ni", "Sb", "Sb", "Sb", "Ni", "O", "O", "O", "O", "Zn", "Zn", "Zn", "Zn", "O", "O", "O", "O", "Zn", "Zn", "Zn", "Zn", "O", "O", "O", "O", "Zn", "Zn", "Zn", "Zn", "O", "O", "O", "O", "Zn", "Zn", "Zn", "Zn", "O", "O", "O", "O", "Zn", "Zn", "Zn", "Zn", "O", "O", "O", "O", "Zn", "Zn", "Zn", "Zn", "O", "O", "O", "O", "Zn", "Zn", "Zn", "Zn", "O", "O", "O", "O", "Zn", "Zn", "Zn", "Zn", "O", "O", "O", "Zn", "O", "Zn", "Zn", "Zn", "Sb", "Sb", "Sb", "Ni", "Ni", "Ni", "Sb", "Sb", "Sb", "Ni", "Ni", "Ni", "Sb", "Sb", "Sb", "Ni", "Ni", "Ni", "Sb", "Sb", "Sb", "Ni", "Ni", "Ni", "Sb", "Sb", "Sb"], "cartesian_positions_angstrom": [[3.24, 5.606, -14.605], [3.256, 1.873, -14.382], [-0.006, 3.724, -14.37], [0.98, 5.602, -13.054], [1.154, 1.954, -13.044], [4.394, 3.605, -12.991], [3.251, 5.596, -12.241], [4.829, 2.857, -10.852], [1.595, 2.755, -10.836], [0.061, 5.609, -10.829], [3.244, 5.608, -10.39], [3.235, 1.862, -10.177], [-0.058, 1.941, -10.099], [1.59, 4.581, -10.094], [-1.516, 4.701, -10.083], [3.242, 1.872, -8.2], [-0.015, 1.899, -8.134], [-1.588, 4.673, -8.124], [1.606, 4.65, -8.126], [6.477, 0.002, -7.555], [1.626, 2.785, -7.493], [3.256, 0.016, -7.49], [4.838, 2.808, -7.488], [0.0, 0.003, -5.564], [4.853, 2.807, -5.528], [0.004, 5.616, -5.528], [1.621, 2.8, -5.531], [1.628, 4.676, -4.906], [3.238, 1.871, -4.891], [-1.625, 4.682, -4.906], [-0.004, 1.863, -4.905], [1.619, 4.675, -2.929], [3.239, 1.87, -2.929], [-1.619, 4.675, -2.929], [0.0, 1.87, -2.929], [0.0, 0.0, -2.296], [4.858, 2.805, -2.296], [0.0, 5.61, -2.296], [1.619, 2.805, -2.296], [0.0, 0.0, -0.316], [4.858, 2.805, -0.316], [0.0, 5.61, -0.316], [1.619, 2.805, -0.316], [1.619, 4.675, 0.316], [3.239, 1.87, 0.316], [-1.619, 4.675, 0.316], [0.0, 1.87, 0.316], [1.619, 4.675, 2.296], [3.239, 1.87, 2.296], [-1.619, 4.675, 2.296], [0.0, 1.87, 2.296], [0.0, 0.0, 2.929], [4.858, 2.805, 2.929], [0.0, 5.61, 2.929], [1.619, 2.805, 2.929], [0.005, 0.003, 4.925], [4.857, 2.798, 4.924], [-0.001, 5.61, 4.914], [1.613, 2.809, 4.925], [1.619, 4.681, 5.508], [3.231, 1.866, 5.508], [-1.615, 4.669, 5.508], [-0.001, 1.869, 5.531], [3.214, 1.86, 7.51], [-1.602, 4.657, 7.51], [1.622, 4.698, 7.51], [-0.001, 1.868, 7.547], [3.262, 5.587, 8.087], [1.623, 2.835, 8.086], [4.826, 2.792, 8.086], [3.237, -0.002, 8.128], [-3.161, 5.586, 10.105], [4.793, 2.744, 10.104], [1.593, 2.888, 10.104], [-0.005, 1.868, 10.484], [3.233, -0.0, 10.128], [1.64, 4.744, 10.795], [-1.579, 4.614, 10.796], [3.159, 1.858, 10.796], [2.258, 1.839, 13.357], [2.069, 5.528, 13.358], [-1.12, 3.844, 13.359], [-0.01, 1.868, 14.534], [3.228, 3.739, 14.714], [3.227, -0.001, 14.764], [1.06, 3.708, 16.013], [4.338, 1.875, 16.015], [1.048, 0.02, 16.016], [-0.01, 1.868, 17.378], [3.228, 3.737, 17.373], [3.23, -0.002, 17.376], [5.389, -0.001, 18.725], [2.148, 1.868, 18.725], [-1.089, 3.736, 18.724], [-0.008, 1.866, 20.087], [3.231, 3.738, 20.067], [3.228, -0.004, 20.064], [4.304, 1.866, 21.419], [1.073, 3.74, 21.42], [1.072, -0.008, 21.427], [-0.01, 1.867, 22.767], [3.226, 3.732, 22.782], [3.234, -0.001, 22.78], [5.379, -0.014, 24.126], [2.163, 1.865, 24.128], [-1.094, 3.751, 24.114]]}, "structure_relaxed_in_r2scan": {"lattice_angstrom": [[6.478, 0.0, 0.0], [-3.239, 5.61, 0.0], [-0.01, 1.885, 40.026]], "species": ["Ni", "Ni", "Ni", "Sb", "Sb", "Sb", "Ni", "O", "O", "O", "O", "Zn", "Zn", "Zn", "Zn", "O", "O", "O", "O", "Zn", "Zn", "Zn", "Zn", "O", "O", "O", "O", "Zn", "Zn", "Zn", "Zn", "O", "O", "O", "O", "Zn", "Zn", "Zn", "Zn", "O", "O", "O", "O", "Zn", "Zn", "Zn", "Zn", "O", "O", "O", "O", "Zn", "Zn", "Zn", "Zn", "O", "O", "O", "O", "Zn", "Zn", "Zn", "Zn", "O", "O", "O", "O", "Zn", "Zn", "Zn", "Zn", "O", "O", "O", "Zn", "O", "Zn", "Zn", "Zn", "Sb", "Sb", "Sb", "Ni", "Ni", "Ni", "Sb", "Sb", "Sb", "Ni", "Ni", "Ni", "Sb", "Sb", "Sb", "Ni", "Ni", "Ni", "Sb", "Sb", "Sb", "Ni", "Ni", "Ni", "Sb", "Sb", "Sb"], "cartesian_positions_angstrom": [[3.255, 5.632, -14.7], [3.279, 1.83, -14.472], [-0.039, 3.742, -14.474], [0.909, 5.576, -12.996], [1.091, 1.866, -13.189], [4.386, 3.573, -13.0], [3.21, 5.55, -12.279], [4.841, 2.857, -10.86], [1.602, 2.783, -10.707], [0.064, 5.617, -10.846], [3.24, 5.609, -10.41], [3.231, 1.886, -10.173], [-0.035, 1.94, -10.104], [1.596, 4.597, -10.048], [-1.528, 4.702, -10.092], [3.256, 1.87, -8.177], [-0.014, 1.895, -8.118], [-1.581, 4.677, -8.126], [1.611, 4.666, -8.082], [6.49, 0.008, -7.548], [1.631, 2.785, -7.51], [3.255, 0.023, -7.48], [4.85, 2.812, -7.491], [0.004, 0.003, -5.55], [4.855, 2.81, -5.519], [0.003, 5.617, -5.511], [1.622, 2.802, -5.528], [1.629, 4.675, -4.916], [3.238, 1.876, -4.899], [-1.624, 4.683, -4.909], [-0.0, 1.868, -4.914], [1.619, 4.675, -2.929], [3.239, 1.87, -2.929], [-1.619, 4.675, -2.929], [0.0, 1.87, -2.929], [0.0, 0.0, -2.296], [4.858, 2.805, -2.296], [0.0, 5.61, -2.296], [1.619, 2.805, -2.296], [0.0, 0.0, -0.316], [4.858, 2.805, -0.316], [0.0, 5.61, -0.316], [1.619, 2.805, -0.316], [1.619, 4.675, 0.316], [3.239, 1.87, 0.316], [-1.619, 4.675, 0.316], [0.0, 1.87, 0.316], [1.619, 4.675, 2.296], [3.239, 1.87, 2.296], [-1.619, 4.675, 2.296], [0.0, 1.87, 2.296], [0.0, 0.0, 2.929], [4.858, 2.805, 2.929], [0.0, 5.61, 2.929], [1.619, 2.805, 2.929], [0.004, 0.004, 4.917], [4.855, 2.796, 4.918], [-0.004, 5.61, 4.909], [1.608, 2.808, 4.917], [1.618, 4.682, 5.513], [3.227, 1.868, 5.513], [-1.618, 4.669, 5.514], [-0.004, 1.87, 5.54], [3.209, 1.862, 7.5], [-1.604, 4.653, 7.501], [1.624, 4.697, 7.499], [-0.004, 1.866, 7.543], [3.263, 5.583, 8.108], [1.622, 2.837, 8.107], [4.822, 2.79, 8.105], [3.237, -0.003, 8.136], [-3.16, 5.583, 10.11], [4.79, 2.737, 10.108], [1.584, 2.887, 10.109], [-0.009, 1.864, 10.49], [3.233, -0.002, 10.115], [1.632, 4.742, 10.823], [-1.574, 4.616, 10.81], [3.155, 1.853, 10.81], [2.263, 1.87, 13.369], [2.085, 5.539, 13.368], [-1.107, 3.855, 13.367], [0.004, 1.889, 14.582], [3.244, 3.752, 14.747], [3.233, 0.015, 14.781], [1.074, 3.735, 16.045], [4.336, 1.889, 16.039], [1.066, 0.028, 16.044], [-0.019, 1.853, 17.372], [3.224, 3.731, 17.393], [3.228, -0.006, 17.395], [5.376, -0.021, 18.748], [2.13, 1.846, 18.73], [-1.099, 3.71, 18.726], [-0.019, 1.854, 20.084], [3.221, 3.715, 20.067], [3.211, -0.022, 20.067], [4.3, 1.863, 21.411], [1.072, 3.742, 21.426], [1.068, -0.011, 21.414], [-0.006, 1.874, 22.741], [3.221, 3.766, 22.774], [3.258, 0.011, 22.773], [5.395, 0.01, 24.228], [2.166, 1.882, 24.164], [-1.087, 3.761, 24.155]]}}], "notes_on_the_results": {"notes": ["at electron barriers under 0.37 eV the Fermi level is inside r²SCAN's own conduction band, whose electrons may hold the barrier up", "the search could add or remove atoms at the chemical potentials given, as if from a reservoir, and the interface energy includes what that gained; had the two crystals been their only source, with pure elements left over, the same cells would give 1.25 J/m², or less if those elements reacted in turn"]}, "run_times": ["structure search with the learned potential PET-MAD, 2 runs (106 to 201 atoms): 717 to 748 s each on 16 vCPUs (AMD EPYC).", "r²SCAN relaxation in our DFT code, 2 runs (106 to 201 atoms): 63 to 459 s each on 16 vCPUs (AMD EPYC).", "r²SCAN single point in our DFT code (201 atoms): 1,287 s on 16 vCPUs (AMD EPYC).", "r²SCAN single point in our DFT code (106 atoms): 196 s on 16 vCPUs (AMD EPYC)."]}